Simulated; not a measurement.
{"formula": "GdAgO2", "space_group": "P6_3/mmc", "property": "effective masses", "method": {"name": "r²SCAN without spin–orbit coupling or phonons, as the bare bands' conductivity masses, averaged over each edge's carriers at 300 K", "program": "The DFT code and BoltzTraP2 26.3.1", "known_error": "We have no test on magnets or on bands as narrow as its holes', whose masses depend strongly on the functional, and whose real carriers often hop as small polarons."}, "notes": ["A carrier's mass is the harmonic mean over directions.", "The distance to the next band is the least at one k-point, among the states within 0.1 eV of the edge.", "The masses are averaged over magnetic domains.", "Spin–orbit coupling on its heavy atoms can change the masses markedly.", "The moments are held in their order, which a real crystal may have lost at 300 K. Another order, even of nearly the same energy, can halve or double a heavy mass.", "The remaining notes are on the crystal's structure and ground state.", "The gap in r²SCAN is typically 20 to 30% too narrow, by our tests.", "r²SCAN can choose the wrong magnetic order, or give one to a crystal that really has none."], "values": {"electron_mass_mₑ": 0.66, "electron_masses_by_direction_mₑ": {"in the ab plane": 0.9, "along c": 0.43}, "electron_density_of_states_mass_mₑ": 0.69, "effective_density_of_conduction_states_at_300_K_per_cm3": 1.4e+19, "distance_to_the_next_conduction_band_of_its_spin_eV": 0.55, "hole_mass_mₑ": 3.3, "hole_masses_by_direction_mₑ": {"in the ab plane": 2.6, "along c": 7.0}, "hole_density_of_states_mass_mₑ": 15, "effective_density_of_valence_states_at_300_K_per_cm3": 1.4e+21, "distance_to_the_next_valence_band_of_its_spin_eV": 0.0}, "structure": {"cell": {"a": 3.58, "c": 12.41}, "sites": [["Ag", "2c", "1/3", "2/3", 0.25], ["Gd", "2a", 0, 0, 0], ["O", "4f", "1/3", "2/3", 0.0845]], "relaxed_in": "r²SCAN", "starting_structure": "a calculated one from the Open Quantum Materials Database"}, "ground_state": {"method": "r²SCAN", "program": "dft", "energy_above_hull_meV_per_atom": 4, "magnetic_order": "antiferromagnetic"}, "notes_on_the_results": {"notes": ["Two bands of one spin meet at the valence top, to within 5 meV.", "The magnetic cell is twice as large as the crystal's primitive cell. That folds the bands, so the next band can be the same one, brought from another wavevector."]}, "run_times": {"this_property": ["r²SCAN single point with band energies, 7 runs (16 atoms, 162 k-points, spin-polarised): from 20 s (bands at 1 k-point) to 86 s (bands at 320 k-points) on 16 vCPUs (Intel Xeon), summing to 6.2 min.", "BoltzTraP2, band interpolation and Boltzmann transport (16 atoms, 20 bands, 613 irreducible k-points): 33 s on 4 vCPUs (AMD EPYC).", "Together these used 1.7 vCPU-hours."]}}